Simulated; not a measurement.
{"formula": "CePaSi2O8", "space_group": "I-4m2", "property": "magnetic ground state among collinear orders", "method": {"name": "r²SCAN", "program": "dft", "known_error": "On compounds of Ce, Yb and the actinides in our tests, it told rightly whether a magnet has a net moment or is an antiferromagnet in 29 of 41, and gave moments to 30 of 43 that have no magnetic order. Its competing phases and elements may have used any of our builds. Put on one zero, their energies agreed within 0.13 meV per atom in nine of ten, but about one magnetic run in fifty ended in another state."}, "notes": ["The moments are spins alone, and a site's is that within a sphere whose radius is about 0.4 of its atom's shortest bond.", "The values with spin–orbit coupling rest on a further run, with no atom moved and the spins started along c. All the others leave it out. A small change in Ce's spin doesn't show that the coupling matters little.", "Few compounds of Pa have been made, so a missing competing phase is likelier than usual.", "r²SCAN leaves the 4f electron of trivalent Ce at the Fermi level, which can make an insulator a metal. A partly filled 4f shell has several states in r²SCAN, and a calculation can end in one that is up to 0.1 eV per atom above the lowest.", "Beside the open 4f shell of trivalent Ce, Eu or Yb, the gap in r²SCAN usually opens at the 4f levels, and was 4 to 8 times too narrow in our tests on five oxides.", "The moment on Ce is the spin alone, without the orbital moment, which opposes the spin and is usually larger."], "caution": "Some of these results are doubtful; see the notes after them.", "structure": {"cell": {"a": 7.042, "c": 6.238}, "sites": [["Ce", "2a", 0, 0, 0], ["Pa", "2c", 0, 0.5, 0.25], ["Si", "2b", 0, 0, 0.5], ["Si", "2d", 0, 0.5, 0.75], ["O", "8i", 0.1837, 0, 0.6616], ["O", "8i", 0.3268, 0, 0.0767]], "relaxed_in": "r²SCAN", "starting_structure": "a calculated one from the Alexandria database"}, "values": {"magnetic_order": "ferromagnetic", "kind_of_order_is_decided_in_this_method": false, "net_moment_μB_per_formula_unit": 1.0, "magnetisation_T": 0.075, "site_moments_μB": {"Ce": 0.73, "Pa": 0.2}, "with_spin_orbit": {"sizes_of_spin_moments_μB": {"Ce": 0.71, "Pa": 0.13}, "net_spin_moment_μB_per_formula_unit": 0.9}, "without_it_on_the_same_k_points": {"sizes_of_spin_moments_μB": {"Ce": 0.73, "Pa": 0.2}, "net_spin_moment_μB_per_formula_unit": 1.0}, "list_of_orders_from_another_structure_or_filling": [{"order": "spins opposed in half of the Pa–Pa pairs at 5.87 Å, none at 6.24 Å and all at 7.04 Å", "energy_meV_per_magnetic_atom": -38}, {"order": "spins opposed in all of the Pa–Pa pairs at 5.87 Å, none at 6.24 Å and none at 7.04 Å", "energy_meV_per_magnetic_atom": -35}, {"order": "spins opposed in half of the Pa–Pa pairs at 5.87 Å, all at 6.24 Å and half at 7.04 Å", "energy_meV_per_magnetic_atom": -32}, {"order": "spins opposed in half of the Pa–Pa pairs at 5.87 Å, all at 6.24 Å and all at 7.04 Å", "energy_meV_per_magnetic_atom": -31}, {"order": "parallel spins", "energy_meV_per_magnetic_atom": 0}]}, "ground_state": {"method": "r²SCAN", "program": "dft", "energy_above_hull_meV_per_atom": 35}, "notes_on_the_results": {"notes": ["Opposed spins lay about as low or lower in the rougher runs, and that order may not have been relaxed in the structure by which parallel spins then gained, so the kind of order isn't decided.", "By their coarse meshes of k-points, the list's energies can be several meV off.", "This is the lowest state found from 12 collinear starts. The list's distances and energies, per Ce, are from rougher runs with fewer k-points, on the structure to which parallel spins first relaxed. With the two compared states relaxed and with the full k-points, the best other state lies 2.1 meV per Ce higher. The list leaves out further states, from +28 up.", "Parallel spins gain 38 meV per Ce on leaving the crystal's symmetry, under which the electrons share a degenerate level's orbitals equally. That comes from filling some of those orbitals rather than others, together with the distortion, and mostly from the filling if the atoms hardly move.", "Spin–orbit coupling, which the search of orders leaves out, splits an f shell's levels by itself, so the real crystal may gain nothing by distorting.", "A distortion to a lower symmetry shifts atoms by up to 0.01 Å, which is averaged out in the structure that is given.", "The list is from before parallel spins gained 38 meV per Ce, so its differences hold much of that gain, and aren't couplings of the spins."]}}